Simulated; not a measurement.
{"formula": "Y0.75La0.25B4", "space_group": "P4/mbm", "property": "random alloy", "of": {"alloy": "Y1-xLaxB4", "x": 0.25}, "method": {"name": "r²SCAN on a special quasirandom cell of 80 atoms, at 0 K and without the entropy of mixing", "program": "The DFT code, and icet 4.0 for the arrangement", "known_error": "We have no test on such alloys, and in our tests on eight alloys of two metals, the mixing energy missed the measured or fitted one by 17 meV per atom on average, and by 48 in Cu–Au."}, "notes": ["In our tests two codes' mixing energies differed by up to 1.3 meV per atom, which here would be 0.03 eV in the interaction parameter.", "Neither end member was found to have moments, and the cell was calculated without spin.", "The cell holds only 4 La atoms, so it is a rough stand-in for a random alloy.", "The distances are means over each shared site's 18 nearest atoms."], "values": {"mixing_energy_meV_per_atom": 6.8, "interaction_parameter_eV_per_shared_site": 0.181, "formation_energy_eV_per_atom": -0.644, "density_g_per_cm3": 4.61, "volume_Å3_per_atom": 10.42, "volume_above_vegards_law_percent": 0.2, "mean_nearest_neighbour_distances_Å": {"Y–B": 2.84, "La–B": 2.86}}, "structure": {"cell": {"a": 7.16, "c": 4.064}, "sites": [[{"Y": 0.75, "La": 0.25}, "4g", 0.1823, 0.6823, 0], ["B", "4e", 0, 0, 0.2038], ["B", "4h", 0.4124, 0.9124, 0.5], ["B", "8j", 0.0385, 0.175, 0.5]], "relaxed_in": "r²SCAN", "starting_structure": "one between the relaxed YB4 and LaB4, both begun in the structure of YB4, which is a calculated one from the Materials Project"}, "ground_state": {"method": "r²SCAN", "program": "dft", "energy_above_hull_meV_per_atom": 7}, "notes_on_the_results": {"notes": ["The mixing energy takes the end members on the cell's own k-points, and would be 6.6 meV per atom with them on their usual meshes. In our tests on small cells of metals, the k-points left errors of up to 4 meV per atom in the mixing energy.", "The structure is the supercell's average, in YB4's symmetry, and the atoms lie up to 0.05 Å from its sites. A learned potential took the relaxation's first steps, and DFT finished it.", "The formation energy is relative to double hcp La, hcp Y (ferromagnetic in r²SCAN, unlike the real metal; the moments lower that metal by about 40 meV per Y atom) and α-rhombohedral B."]}, "run_times": {"this_property": ["r²SCAN single point, 3 runs (20 atoms): from 10 s (48 k-points, spin-polarised) to 17 s (160 k-points, light settings) on 4 vCPUs, summing to 37 s.", "r²SCAN single point (20 atoms, 432 k-points): 7 s on 16 vCPUs (AMD EPYC).", "r²SCAN relaxation (20 atoms, 180 k-points, 5 steps): 8 s on 16 vCPUs (AMD EPYC).", "r²SCAN single point with band energies (20 atoms, 216 k-points, bands at 115 k-points): 10 s on 16 vCPUs (AMD EPYC).", "The learned potential PET-MAD, first guess at the structure, which DFT may not use (20 atoms): 15 s on 4 vCPUs (Intel Xeon).", "r²SCAN single point, 3 runs (20 atoms): from 9 s (160 k-points, light settings) to 16 s (54 k-points, spin-polarised) on 4 vCPUs, summing to 39 s.", "r²SCAN single point, 4 runs: from 8 s (20 atoms, 384 k-points) to 2.1 min (80 atoms, 120 k-points) on 16 vCPUs (AMD EPYC), summing to 3.2 min.", "r²SCAN relaxation, 2 runs: 5 s (20 atoms, 160 k-points, 6 steps) and 96 s (80 atoms, 60 k-points, 5 steps) on 16 vCPUs (AMD EPYC).", "r²SCAN single point with band energies, 2 runs (20 atoms, 192 k-points): 5 s (bands at 118 k-points) and 11 s (bands at 323 k-points) on 16 vCPUs (AMD EPYC).", "r²SCAN single point with band energies, 2 runs (20 atoms, 192 k-points): 17 s (bands at 15 k-points) and 22 s (bands at 17 k-points) on 4 vCPUs.", "The learned potential PET-MAD, relaxations of the shaken end members, with the choice of their supercell, 2 runs: 40 s (120 atoms) and 71 s (80 atoms) on 4 vCPUs.", "HSE06 single point with band energies, 2 runs (20 atoms, bands at 6 k-points): 23 s (108 k-points) and 27 s (64 k-points) on 16 vCPUs (AMD EPYC).", "icet and the learned potential PET-MAD, search for a special quasirandom structure, and its relaxation to start DFT from (80 atoms): 35 s on 4 vCPUs (Intel Xeon).", "Together these used 2.0 vCPU-hours.", "Its runs, timed or not, include those on its pure end members."]}}